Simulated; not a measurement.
{"formula": "Ho2Mo2C3", "space_group": "C2/m", "property": "electric field gradients and quadrupole couplings", "method": {"name": "r²SCAN", "program": "our DFT code", "known_error": "In our tests on 74 crystals, 83 quadrupole couplings of various elements lay typically 10% from the measured ones, and within 25% four times in five, though small ones can be far off."}, "notes": ["The gradients are for atoms at rest. Vzz is the tensor's principal value of largest size. A coupling is the size of eQVzz/h, for the isotope's tabulated quadrupole moment Q (Stone, IAEA, INDC(NDS)-0833, 2021). A site's number counts its element's sites in the structure's order.", "In our tests on five metals of lanthanides with 4f in the core, each relaxed in both codes, our DFT code's and VASP's gradients at atoms other than the lanthanide and Pt differed by up to a quarter, and small ones and their asymmetries by more.", "Any hyperfine field from the 4f moments of Ho is left out.", "The remaining notes are on the crystal's structure and ground state.", "Ho is calculated as trivalent, with its 4f electrons held in the core, so their moment and levels are left out. Its PAW file is pslibrary's, regenerated with an added f projector that was set by agreement with VASP."], "caution": "Some of these results are doubtful; see the notes after them.", "structure": {"cell": {"a": 11.666, "b": 3.326, "c": 5.689, "beta": 112.28}, "sites": [["Ho", "4i", 0.3898, 0, 0.1751], ["Mo", "4i", 0.157, 0, 0.326], ["C", "2a", 0, 0, 0], ["C", "4i", 0.2485, 0, 0.7338]], "relaxed_in": "r²SCAN", "starting_structure": "a measured one from the Crystallography Open Database"}, "values": {"sites": {"Ho": {"Vzz_1e21_V_per_m2": null}, "Mo": {"Vzz_1e21_V_per_m2": -18.1, "asymmetry": 0.34, "Vzz_axis": "towards a neighbouring C", "isotope": "95Mo", "quadrupole_coupling_size_MHz": 9.63, "highest_NQR_line_MHz": 2.83}, "C1": {"Vzz_1e21_V_per_m2": -2.81, "asymmetry": 0.05}, "C2": {"Vzz_1e21_V_per_m2": -0.53, "asymmetry": 0.18}}}, "ground_state": {"method": "r²SCAN", "program": "our DFT code", "energy_above_hull_meV_per_atom": 0, "magnetic_order_without_4f_moments": "none"}, "notes_on_the_results": {"notes": ["In 10²¹ V/m², Vzz comes out as −7.09 (asymmetry 0.71) at Ho. That isn't given as a value, since the 4f electrons are frozen as a round shell, which leaves out their own gradient.", "By Löwdin's projections, Mo's d orbitals hold 5.00 electrons, and dxy + dx²−y² − (dxz + dyz)/2 − dz² is −0.02, with z along the axis of Vzz. These counts move charge from anions to cations, so they compare only between sites with like neighbours, and to about 0.03 electron. A positive imbalance makes Vzz more positive, but uneven p orbitals, which aren't counted, often outweigh it.", "At C1 and C2, a coarser mesh of k-points may change the gradient by up to a quarter, or by 0.04 × 10²¹ V/m² where it is small.", "The remaining notes are on the crystal's structure and ground state.", "Learned potentials relaxed some other structures of this formula and put them higher, and DFT didn't calculate them, so one may still be lower."]}, "run_times": {"this_property": ["Our DFT code, r²SCAN single point with electric field gradients, 2 runs (7 atoms): 13 s (1,980 k-points) and 27 s (4,320 k-points) on 16 vCPUs (AMD EPYC).", "Our DFT code, r²SCAN single point (7 atoms, 972 k-points): 9 s on 16 vCPUs (AMD EPYC).", "Together these used 13 vCPU-minutes."]}}